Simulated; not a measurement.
{"formula": "RbMnCl3·2H2O", "space_group": "P-1", "property": "surface energy and band edges", "of": {"face": "(0 0 1)", "termination": "H, with Cl at 0.70 Å beneath it as cut"}, "method": {"name": "r²SCAN+U (U = 1.7 eV on Mn) on a slab, with HSE06 for the band edges that are marked so", "program": "dft", "known_error": "Magnets with a gap are untested, and on ten faces of other crystals ionisation energies were on average 0.8 eV too low in r²SCAN and 0.4 eV off in HSE06, and up to 1.7 and 1.1 too low. No slab in those tests had a U."}, "notes": ["The slab was started in the crystal's magnetic order, and no other was tried at the face.", "The band edges are the crystal's own, and leave out the face's states in the gap.", "The moments are sizes, for each element's outermost atoms, however deep those lie. Each is within a sphere whose radius is about 0.4 of its atom's shortest bond, so a change in that bond at the face changes the value by that alone.", "With a U, the d or f electrons at a face may have several states, and no other was sought.", "The slab is bare and stoichiometric. A learned potential (PET-OMat) chose its cut and starting positions, from which r²SCAN+U relaxed it, with its middle held. A reconstruction may have been missed.", "The remaining notes are on the crystal's structure and ground state.", "In our tests on five chlorides and bromides, the gap in r²SCAN with a U was up to 1.5 eV too narrow.", "r²SCAN+U can choose the wrong magnetic order, or give one to a crystal that really has none."], "structure": {"cell": {"a": 6.579, "b": 7.024, "c": 8.997, "alpha": 91.91, "beta": 108.27, "gamma": 113.06}, "sites": [["Rb", "2i", 0.24, 0.0642, 0.3291], ["Mn", "2i", 0.4989, 0.3309, 0.8308], ["O", "2i", 0.2487, 0.7523, 0.999], ["O", "2i", 0.2439, 0.4251, 0.6701], ["H", "2i", 0.0866, 0.7164, 0.9907], ["H", "2i", 0.1239, 0.4544, 0.694], ["H", "2i", 0.2491, 0.4735, 0.5704], ["H", "2i", 0.2687, 0.8158, 0.9065], ["Cl", "2i", 0.2601, 0.5801, 0.3465], ["Cl", "2i", 0.2545, 0.2816, 0.0085], ["Cl", "2i", 0.2728, 0.9533, 0.693]], "relaxed_in": "r²SCAN+U (U = 1.7 eV on Mn)", "starting_structure": "a measured one from the Crystallography Open Database", "slab": {"atoms": 132, "thickness_A": 25.2, "surface_cell": {"a": 7.02, "b": 12.25, "gamma": 98.8}}}, "values": {"surface_energy_J_per_m2": 0.16, "ionisation_energy_eV": 5.62, "electron_affinity_eV": 1.03, "ionisation_energy_hse06_eV": 6.16, "electron_affinity_hse06_eV": 0.85, "gap_at_face_eV": 4.47, "filled_surface_states_above_valence_top_eV": 0.12, "tensile_surface_stress_averaged_over_directions_N_per_m": 0.3, "outer_atoms_move_out_from_slab_middle_A": {"H": 0.07}, "moment_within_spheres_of_topmost_atoms_μB": {"Mn": 4.26}, "their_moment_within_spheres_in_the_crystal_μB": {"Mn": 4.25}}, "ground_state": {"method": "r²SCAN+U", "program": "dft", "energy_above_hull_meV_per_atom": 0, "magnetic_order": "antiferromagnetic"}, "notes_on_the_results": {"notes": ["The cut breaks 9.4 Rb–Cl (3.35 to 3.55 Å) bonds per nm², besides 4.7 H–Cl (2.19 Å) contacts, for the two new faces together."]}, "run_times": {"this_property": ["The learned potential PET-OMat, first guess at the structure, which DFT may not use (44 atoms): 12 s on 4 vCPUs (AMD EPYC).", "The learned potential PET-OMat, screening and relaxations of candidate slabs, 5 runs: from 12 s (at most 96 atoms) to 27 min (at most 200 atoms, 10 faces) on 16 vCPUs (AMD EPYC), summing to 47 min.", "r²SCAN+U relaxation in a fixed cell, 8 runs (spin-polarised, cell with vacuum): from 2.3 min (88 atoms, 6 k-points, 7 steps) to 7.4 min (264 atoms, 2 k-points, 7 steps) on 16 vCPUs (AMD EPYC), summing to 37 min.", "r²SCAN+U single point, 15 runs (spin-polarised): from 15 s (44 atoms, 18 k-points) to 6.8 min (264 atoms, 4 k-points, cell with vacuum) on 16 vCPUs (AMD EPYC), summing to 32 min.", "r²SCAN+U single point with band energies, 6 runs (spin-polarised): from 13 s (44 atoms, 12 k-points, bands at 1 k-point) to 13 min (264 atoms, 4 k-points, bands at 10 k-points, cell with vacuum) on 16 vCPUs (AMD EPYC), summing to 38 min.", "HSE06 single point with band energies (44 atoms, 12 k-points, bands at 4 k-points, spin-polarised): 71 s on 32 vCPUs (AMD EPYC).", "HSE06 single point, 4 runs (spin-polarised, cell with vacuum): from 2.0 min (88 atoms, 2 k-points) to 6.3 min (176 atoms, 1 k-point) on 16 vCPUs (AMD EPYC), summing to 17 min.", "Together these used 47 vCPU-hours.", "These runs were for 4 cuts of its faces together."]}}